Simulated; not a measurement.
{"formula": "Bi2WO6", "space_group": "Pca2_1", "property": "doping limits", "method": {"name": "r²SCAN supercells of the charged native defects, at one k-point, corrected for their size, and set against HSE06's band edges", "program": "VASP 6.6.1, with our DFT code for the band edges and the permittivity, and pydefect 0.10.1 for the correction", "known_error": "Where two crystals' limits differed by 0.75 eV or more, the one with the lower value had reached the higher measured carrier density in 26 of 26 p-type pairs, mostly against three oxides, and 36 of 47 n-type ones, and in wide gaps the limits can be too hopeful by 0.7 eV or more."}, "notes": ["The limits are from vacancies of Bi, W and O; interstitial Bi, W and O; the antisites O on Bi, O on W, Bi on O, W on O, W on Bi and Bi on W. Of the sites of O, only three were calculated. Net charges are in brackets, with any spin. With its electrons paired, each is taken at its usual charges, or, if it has none, at growing charges of both signs, up to one that is too great for it, and beyond 4 only as far as its ions' full charges lead. Unpaired electrons are tried where one of those states has a level for them. A listed state needn't be the defect's stable one anywhere in the gap, and at a high charge may include carriers that the host traps beside it. The supercell has 144 atoms, and its images lie 11.0 Å apart. There, at one mean-value k-point, away from Γ, VASP relaxed 129 defect structures with PBEsol, and then, with r²SCAN, each defect's best at each charge that it held. A relaxation stops, often at its first step in the second functional, once it is predicted to gain under 4 meV more in the first or 8 meV in the second, and that gain is counted. One that runs out of steps may have up to 50 meV left. The size correction (after Kumagai and Oba) uses a static permittivity of 34 to 49 by axis.", "A limit is the Fermi level at which the first of these native defects costs nothing, and says nothing of whether a dopant dissolves or is shallow."], "values": {"host_band_gap_eV": 3.35, "p_type_limit_above_valence_band_eV": 1.35, "n_type_limit_below_conduction_band_eV": null, "growth_for_these_limits": "the best for each doping"}, "structure": {"cell": {"a": 5.48, "b": 16.569, "c": 5.5}, "sites": [["Bi", "4a", 0.0228, 0.0768, 0], ["Bi", "4a", 0.0242, 0.5768, 0.4917], ["W", "4a", -0.0042, 0.7503, 0.0297], ["O", "4a", 0.0701, 0.1422, 0.6092], ["O", "4a", 0.0755, 0.643, 0.0977], ["O", "4a", 0.2149, 0.7694, 0.7952], ["O", "4a", 0.2283, 0.2688, 0.8498], ["O", "4a", 0.2356, 1.0003, 0.2863], ["O", "4a", 0.2352, 0.5005, 0.7766]], "relaxed_in": "r²SCAN", "starting_structure": "a measured one from the Crystallography Open Database"}, "ground_state": {"method": "r²SCAN", "program": "our DFT code", "energy_above_hull_meV_per_atom": 0, "magnetic_order": "none"}, "notes_on_the_results": {"notes": ["Aligned by the mean electrostatic potential, HSE06's valence-band top lies 0.54 eV below r²SCAN's, and its conduction-band bottom 0.33 eV above r²SCAN's, whose gap is 2.48 eV with the supercell's settings. These values leave out spin–orbit coupling, which narrows the ground state's gap by 0.03 eV. HSE06 can make a gap this wide too narrow, and both limits too hopeful. In our tests the limits were up to 0.7 eV too hopeful in main-group oxides and nitrides, and the gaps fell shortest in salts, while those of titanates and a tantalate were about right. The chemical potentials are bounded by the crystal's competing phases, calculated in our DFT code with r²SCAN at 0 K, and by O₂ at 1000 K and 1 bar, with free energies from CODATA and the NIST-JANAF tables. Any lower form of its own formula is ignored.", "p-type limit: 1.35 eV, counted from the valence-band top into the gap. With the Fermi level there, the O vacancy (2+) costs nothing. This is in the growth that favours p-type doping most, with chemical potentials, counted from the elements at 0 K, of −1.56 eV for Bi, −6.88 eV for W and −1.10 eV for O, in equilibrium with O₂ gas at 1000 K and 1 bar and solid Bi₂O₃ from the Materials Project.", "In that growth, with the Fermi level at the valence-band top, the formation energies, in the order in which the donors would pin it, are −2.70 eV for the O vacancy (2+), −8.31 eV for W on O (8+), −6.14 eV for interstitial W (6+), −4.72 eV for Bi on O (5+), −5.81 eV for W on O (7+, spin 1/2), −2.18 eV for W on Bi (3+), −3.45 eV for interstitial Bi (5+), −3.76 eV for W on O (6+), −2.12 eV for Bi on O (4+, spin 1/2), −2.10 eV for interstitial Bi (4+, spin 1/2), −0.98 eV for interstitial Bi (3+), −0.96 eV for W on O (5+, spin 1/2), 0.03 eV for Bi on O (3+), 0.91 eV for W on Bi (2+, spin 1/2), 2.28 eV for W on O (4+), 6.09 eV for O on W (4+), 3.37 eV for Bi on O (2+, spin 1/2), 5.32 eV for W on O (3+, spin 1/2), 6.40 eV for O on W (3+, spin 1/2), 6.66 eV for O on W (2+), 7.60 eV for W on O (2+), 5.53 eV for O on Bi (+), 5.79 eV for Bi on O (+) and 7.31 eV for O on W (+, spin 1/2). For a lower form of W on O (2+) there is only a rough estimate from PBEsol, by which it would pin the Fermi level later. Around the O vacancy (2+), its 4 nearest Bi (at first 2.18 to 2.57 Å away) move by 0.1 to 0.4 Å outwards.", "n-type limit: not settled, since the atoms didn't settle around O on Bi (5−), which might pin first. The structures that did settle put it at −0.02 eV or more, counted from the conduction-band bottom into the gap. Only with the Fermi level at that value would the Bi vacancy (3−) cost nothing. This is with chemical potentials, counted from the elements at 0 K, of 0.00 eV for Bi, −2.02 eV for W and −2.43 eV for O, in equilibrium with elemental Bi and solid Bi₂W₂O₉ from the Materials Project.", "In that growth, with the Fermi level at the conduction-band bottom, the formation energies, in the order in which the acceptors would pin it, are 0.05 eV for the Bi vacancy (3−), 0.25 eV for Bi on W (3−), 1.13 eV for the W vacancy (6−), 0.73 eV for interstitial O (2−), 1.62 eV for Bi on W (2−, spin 1/2), 4.27 eV for O on Bi (3−), 3.16 eV for the Bi vacancy (2−, spin 1/2), 4.91 eV for Bi on O (3−), 6.88 eV for O on W (4−), 6.95 eV for W on O (4−), 2.56 eV for interstitial O (−, spin 1/2), 8.16 eV for O on W (3−, spin 1/2), 5.48 eV for O on Bi (2−, spin 1/2), 2.81 eV for Bi on W (−), 6.86 eV for W on O (2−), 10.36 eV for O on W (2−, spin 1), 5.37 eV for Bi on O (−), 6.94 eV for O on Bi (−) and 12.35 eV for O on W (−, spin 1/2). Where a defect costs more at a greater charge, by these energies it never takes that charge with the Fermi level in the gap. For the W vacancy (5−) there is only a rough estimate from PBEsol, by which it would pin the Fermi level later. Around the Bi vacancy (3−), its 6 nearest O (at first 2.18 to 2.57 Å away) move about 0.2 Å outwards.", "O on Bi (3+) and O on Bi (2+) are left out, since each doesn't hold that charge here, and takes electrons from the valence band or from distant atoms. O on W (6−), O on W (5−), Bi on O (2−), W on O (−) and W on O (3−) are left out, since each doesn't hold that charge here, and gives electrons to the conduction band or to distant atoms. Whether a defect holds a charge was tested only in PBEsol or r²SCAN, so a state that is left out might be held with the Fermi level between r²SCAN's band edge and HSE06's. One of the runs for O on Bi (5−) gave no usable energy, so a cheaper form may have been missed. A hole or an electron in a wide orbital that is made of a band's own states is taken to move with that band's edge from r²SCAN to HSE06. The formation energies above include that change, which is 0.54 eV for O on W (3+, spin 1/2), 0.66 eV for W on O (2+), 0.66 eV for W on O (4+), 0.99 eV for W on O (3+, spin 1/2), 0.33 eV for W on O (5+, spin 1/2), 0.33 eV for W on O (7+, spin 1/2), 0.33 eV for W on Bi (2+, spin 1/2), 0.54 eV for the Bi vacancy (2−, spin 1/2), 0.66 eV for Bi on O (3−), 0.66 eV for W on O (2−) and 0.66 eV for W on O (4−).", "The remaining notes are on the crystal's structure and ground state.", "Without spin–orbit coupling, a wide gap in r²SCAN of an oxide of Bi is typically within about 10% of the measured edge of absorption."]}, "run_times": {"this_property": ["Our DFT code, r²SCAN single point (36 atoms, 18 k-points): 54 s on 4 vCPUs (Intel Xeon Platinum 8488C).", "Our DFT code, HSE06 single point with band energies (36 atoms, 18 k-points, bands at 1 k-point): 3.6 min on 16 vCPUs (AMD EPYC).", "Our DFT code, r²SCAN single point with band energies (36 atoms, 36 k-points, bands at 4 k-points): 41 s on 4 vCPUs (AMD EPYC).", "Our DFT code, r²SCAN DFPT Γ-point phonons, permittivity and Born charges with their ground state (36 atoms, 32 k-points, further k-points of its own for the field's response): 10 s on one H100 GPU.", "pydefect, finite-size charge corrections, 173 runs: 2 to 9 s each on 4 vCPUs, summing to 7.2 min.", "Its runs, timed or not, include those on the perfect crystal, and any on an element, but not those behind its hull of competing phases."]}}